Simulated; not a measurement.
{"formula": "Zr2Ni", "space_group": "I4/mcm", "property": "sound speeds, the Debye temperature, and rough estimates of the thermal conductivity", "method": {"name": "Christoffel's equation for sound, starting from the crystal as relaxed in LAK", "program": "VASP 6.6.1", "run_in": "LAK", "by_quantity": ["Debye temperature, longitudinal speed of sound, transverse speed of sound: LAK, from the elastic constants"], "in_general": "The elastic constants, from strained cells in the ground state's own method, give the speeds and the Debye temperature. Cahill's model gives the conductivity of a glass, and Slack's formula a rough one for the crystal, with no scattering calculated and the anharmonicity guessed from Poisson's ratio. In our test on 51 measured crystals, with r²SCAN's elastic constants, Slack's was typically off by a factor of 2.6, either way. The ground state's own program gives the stresses. Our own scripts fit the elastic constants to them, and apply the published formulas."}, "structure": {"cell": {"a": 6.571, "c": 5.395}, "sites": [["Zr", "8h", 0.1656, 0.6656, 0], ["Ni", "4a", 0, 0, 0.25]], "relaxed_in": "LAK", "starting_structure": "a measured one from the Crystallography Open Database"}, "values": {"longitudinal_sound_speed_of_a_polycrystal_in_km/s": 4.41, "shear_sound_speed_of_a_polycrystal_in_km/s": 1.53, "Debye_mean_of_the_sound_speeds_in_km/s": 1.61, "highest_sound_speed_in_any_direction_in_km/s": 4.66, "lowest_sound_speed_in_any_direction_in_km/s": 0.93, "acoustic_impedance_of_a_polycrystal_in_MRayl": 30.3, "Debye_temperature_from_the_elastic_constants_in_K": 179, "least_lattice_thermal_conductivity_at_300_K_by_Cahill's_model_in_W/(m_K)": 0.54, "lattice_thermal_conductivity_at_300_K_by_Slack's_formula_in_W/(m_K)": null}, "notes_on_the_results": {"notes": ["Sound, from the elastic constants by VASP's LAK: in a polycrystal 4.41 km/s lengthwise and 1.53 in shear, from a bulk modulus of 112 GPa, a shear modulus of 16.2 GPa and a density of 6.87 g/cm³. Its acoustic impedance is 30.3 MRayl.", "The three waves' speeds in km/s are 4.62, 1.75 and 1.07 along a; 4.66, 1.75 and 1.75 along c. Over all directions they range from 0.93 to 4.66.", "Debye temperature: 179 K, from a mean speed of 1.61 km/s, which is over the single crystal's directions and weights the slowest waves most.", "Cahill's model gives 0.54 W/(m K) at 300 K for the conductivity that its lattice would have as a glass, which is roughly the least that it could have.", "In LAK it is a metal, whose electrons carry and scatter heat, so Slack's estimate is left out."]}, "run_times": {"this_calculation": ["The learned potential PET-OMat, finite-difference Hessian to precondition DFT's relaxation, 4 runs (6 atoms): 11 to 18 s each on 4 vCPUs (Intel Xeon), summing to 57 s.", "VASP, LAK relaxation in a fixed cell for the elastic constants, 4 runs (6 atoms, 13×13×13 k-mesh): from 9.3 min (3 steps) to 28 min (5 steps) on 32 vCPUs, summing to 75 min.", "Together these used 40 vCPU-hours."]}}